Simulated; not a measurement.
{"property": "formation energy and charge levels of a defect in a 2D semiconductor or insulator", "host": "monolayer PtS₂ (1T)", "formula": "PtS2", "defect": "Hf on a site of Pt", "symbol": "Hf_Pt", "series": ["Atoms on a site of Pt, in monolayer PtS₂, with what is put in changing", "Monolayers with Hf on the site of a cation, with the host changing"], "method": "Plane-wave PAW DFT in our DFT code, on a free-standing monolayer that repeats only in its plane, with no symmetry and no vibrations. r²SCAN+rVV10 made 57 rough relaxations in a cell of 36 sites at one k-point, from different sites, remade bonds, random moves and net spins, and from the lowest neutral shapes among 120 relaxations in a learned potential. The search had no starts from the learned potential PET-MAD. In 3,051 other cases its starts gave a neutral form over 0.1 eV (4% of a typical gap) below the other first starts' in 1.0%, and such a form of another defect in 2.4%. That test covered only neutral states. r²SCAN+rVV10 relaxed the lowest few at each charge in the main cell of 75 sites at Γ, and HSE06, which has no dispersion here, relaxed the lowest few of those, and each charge's shape at the next. r²SCAN+rVV10 also tried HSE06's lowest. rev-vdW-DF2 relaxed only r²SCAN+rVV10's lowest, or failing that HSE06's. Each of these three functionals has its own lattice, which is held. Forces were brought under 0.025 eV/Å. The charges from −2 to +2 were tried. The screened hybrid is a single point on HSE06's structure. It is r²SCAN with a share of exact exchange that follows the sheet's calculated screening, from 7% at short range to 100% at long range. Spin–orbit coupling is only in the values that name it, which are single points with any moment along the normal. Each listed charge's lowest state in the main cell was tested by our DFT code's search for lower electronic states. A charged cell is corrected to a lone defect by our own form of the dielectric-slab correction (after Komsa and others, Phys. Rev. X 4, 031044), with r²SCAN+rVV10's static polarisabilities and the far atoms' potentials. The large cell has 192 sites.", "lab_check_and_known_error": "This kind missed its lab check for levels, sites and ionisation energies, and passed it for the type of doping. The levels were measured by tunnelling in Mo and W dichalcogenides on substrates, while these sheets are free, and are themselves uncertain by 0.1 to 0.35 eV. With spin–orbit shifts added, HSE06's one-electron levels missed 21 measured depths by 0.30 eV on average (14% of the gap, against a mark of 10%), mostly by being shallower, and ordered 87% of clearly different pairs rightly. Its charge transition levels missed 12 by 0.29 eV (15%), the screened hybrid's by 0.27 (14%), and both ordered only 55% rightly. HSE06 had the measured type of doping in 24 of 26 cases, and the site, shape or spin in 10 of 14, some of them measured on thicker crystals, and two hosts' ionisation energies missed by 3% on average. Before doubtful measurements were set aside those were 25 of 29, 10 of 15 and, for three hosts, 6%. No formation energy was checked against a measurement. In r²SCAN+rVV10, and mostly in Mo and W dichalcogenides, a cell about twice as large moved formation energies and levels by 0.02 eV on average (under 1% of the mean energy or gap), though a shallow carrier's can move by 0.2. In that functional VASP repeated 49 formation energies to 0.02 eV on average (0.7% of their mean size), and 99 levels to under 0.01 eV (0.3% of the gap). In 59 cases from across this kind, a search with three times the starts found an HSE06 state that was over 0.1 eV lower (4% of a typical gap) at 10 of 195 charges, by up to 0.85 eV, though at none in a Mo or W dichalcogenide.", "definitions": "A defect counts as named while its guests stay near their sites and no other atom leaves its own by most of a bond. Other defects of the same atoms, such as swaps, weren't searched in full. Charge transition levels are thermodynamic, between the lowest shapes and spins found at each charge, and include the weakly screened energy of charging a sheet in vacuum. Of the band gaps, only the screened hybrid's and G₀W₀'s have that energy too, so a level just beyond another method's edge (a negative depth) can be inside a free sheet's gap. The screened hybrid's depths can be a few tenths of an eV too large, as its gap is mostly wider than G₀W₀'s and lacks spin–orbit coupling. A substrate or a dielectric would narrow the gap, and make donors and acceptors shallower. A carrier spreads over the cell if its mean weight on the outer half of the atoms is over 60% of that on all. A charge that is only such a carrier isn't counted, and a method that doesn't hold a charge has no value for its levels. A defect that is positive at mid-gap acts as a donor, and one that is negative as an acceptor, while a neutral one may still be a deep trap. There two charges are given where a level lies within 0.1 eV, and a neutral defect's spread carrier counts as given up. The screening length is 2π times the in-plane polarisability. One-electron levels are Kohn–Sham eigenvalues above that method's valence band, aligned by the far atoms with no charge correction. They're among the ten bands on either side of the last filled one, less those that spread over the cell. Without spin or spin–orbit coupling each holds two electrons. HSE06's solid reservoirs have r²SCAN+rVV10's cells, which are scaled to its own minimum unless they hold layers, chains or molecules. In a limit that is rich in one of the host's elements, the monolayer sets the other's, and no further compound is considered. A method in which the monolayer is unstable against its elements has no such limits. Heights count from the bent sheet, and nearest atoms are in Å from the defect's middle, with z along the normal. Moments are Hirshfeld's. A small v is a vacancy.", "notes": ["HSE06 suits metals poorly, so its formation energies that rest on metallic Pt are less sure, though the levels don't rest on that. In HSE06, r²SCAN+rVV10 and rev-vdW-DF2 that metal has a cohesion of about 4.9, 6.1 and 5.9 eV an atom.", "In r²SCAN+rVV10 the level to the charge +2 lies well inside the valence band, and isn't listed.", "In HSE06 the level to the charge -2 lies well inside the conduction band, and isn't listed.", "In the screened hybrid the charge -1 is stable over less than 0.15 eV, which is within the method's error."], "host_values": {"lattice_constants_Å": {"HSE06": [3.525], "r²SCAN+rVV10": [3.524], "rev-vdW-DF2": [3.551]}, "bonds_in_HSE06_Å": {"Pt–S": [2.38]}, "band_gap_eV": {"HSE06": 2.69, "screened hybrid": 3.16, "r²SCAN+rVV10": 2.06, "rev-vdW-DF2": 1.76, "r²SCAN+rVV10 with spin–orbit coupling": 2.02, "G₀W₀ from r²SCAN, on HSE06's structure": 3.03}, "valence_band_from_the_vacuum_eV": {"HSE06": -7.02, "screened hybrid": -7.26, "r²SCAN+rVV10": -6.68, "rev-vdW-DF2": -6.56, "r²SCAN+rVV10 with spin–orbit coupling": -6.6}, "static_screening_length_in_r²SCAN+rVV10_Å": 37.1, "carriers_trapped_by_the_perfect_sheet": {"about": "In the same cells and methods, the sheet with no defect was searched for a pair of holes or of electrons that traps itself, from joined atoms and broken bonds, and in HSE06 for a single carrier, from a few distortions. A positive depth means that they are lower trapped than in the band, and a negative one that the state is metastable. No barrier to trapping was calculated, and none of this was checked against a measurement.", "states": [{"carriers": "an electron", "structure_in_HSE06": "No bond is made or broken. The largest moment is 0.37 μB, on Pt.", "transition": "(0/-1)", "below_the_conduction_band_eV": {"HSE06": -0.29, "screened hybrid": 0.0}}, {"carriers": "a hole", "structure_in_HSE06": "No bond is made or broken. The largest moment is 0.27 μB, on S.", "transition": "(+1/0)", "above_the_valence_band_eV": {"HSE06": -0.38}}]}, "formation_energy_eV_per_formula_unit": {"HSE06": -1.43, "r²SCAN+rVV10": -1.1, "rev-vdW-DF2": -0.99}}, "formation_energy_when_neutral_eV": {"from hcp Hf and fcc Pt": {"HSE06": -3.31, "r²SCAN+rVV10": -3.53, "rev-vdW-DF2": -3.16, "r²SCAN+rVV10 in the large cell": -3.52}, "on the two limits": "They are lower bounds, since a guest's own compounds with the host's elements may form first, which can raise them by several eV.", "Pt-rich, with Hf from hcp Hf": {"HSE06": -3.31, "r²SCAN+rVV10": -3.53, "rev-vdW-DF2": -3.16}, "S-rich, with Hf from hcp Hf": {"HSE06": -4.74, "r²SCAN+rVV10": -4.63, "rev-vdW-DF2": -4.16}}, "charge_with_the_Fermi_level_at_mid_gap": {"HSE06": "0", "screened hybrid": "0", "r²SCAN+rVV10": "0", "rev-vdW-DF2": "0"}, "charges_stable_within_the_gap": {"HSE06": [0], "screened hybrid": [1, 0, -1]}, "charge_transition_levels": [{"transition": "(+1/0)", "from_the_vacuum_eV": {"HSE06": -7.14, "screened hybrid": -7.01, "r²SCAN+rVV10": -6.86, "rev-vdW-DF2": -6.75, "r²SCAN+rVV10 with spin–orbit coupling": -6.81, "r²SCAN+rVV10 in the large cell": -6.87}, "above_the_valence_band_eV": {"HSE06": -0.12, "screened hybrid": 0.25, "r²SCAN+rVV10": -0.18, "rev-vdW-DF2": -0.19, "r²SCAN+rVV10 with spin–orbit coupling": -0.21, "r²SCAN+rVV10 in the large cell": -0.19}, "below_the_conduction_band_eV": {"HSE06": 2.81, "screened hybrid": 2.91, "r²SCAN+rVV10": 2.24, "rev-vdW-DF2": 1.95, "r²SCAN+rVV10 with spin–orbit coupling": 2.23, "r²SCAN+rVV10 in the large cell": 2.25}}, {"transition": "(0/-1)", "from_the_vacuum_eV": {"HSE06": -4.21, "screened hybrid": -4.28, "r²SCAN+rVV10": -4.28, "r²SCAN+rVV10 with spin–orbit coupling": -4.25}, "above_the_valence_band_eV": {"HSE06": 2.8, "screened hybrid": 2.99, "r²SCAN+rVV10": 2.4, "r²SCAN+rVV10 with spin–orbit coupling": 2.34}, "below_the_conduction_band_eV": {"HSE06": -0.11, "screened hybrid": 0.17, "r²SCAN+rVV10": -0.33, "r²SCAN+rVV10 with spin–orbit coupling": -0.33}, "notes_on_the_results": {"caution": ["In HSE06 and the screened hybrid the perfect sheet's own level for trapped electrons is deeper than this one or within 0.2 eV of it, so in this step the defect holds them little better, if at all."]}}], "agreement_of_the_methods": "HSE06, r²SCAN+rVV10 and rev-vdW-DF2 agree on the sign of the formation energy from the elements, and span 0.37 eV, or 10% of the largest. HSE06, screened hybrid, r²SCAN+rVV10 and rev-vdW-DF2 agree on its charge at mid-gap. From the vacuum, the 4 functionals' (+1/0) levels span 0.39 eV, or 15% of HSE06's gap. From the vacuum, the 3 functionals' (0/-1) levels span 0.07 eV, or 3% of HSE06's gap.", "states": [{"charge": 1, "method": "HSE06", "net_spin_μB": 1, "structure": "One Hf lies 0.11 Å sideways from a site of Pt, with 6 S at 2.52 (×2), 2.55 and 2.58 (×3) Å and 6 Pt at 3.43 (×2), 3.45, 3.50, 3.57 and 3.65 Å.", "largest_moments_μB": ["S 0.16", "S 0.14", "S 0.12", "S 0.08", "S 0.05", "Pt 0.05"], "Bader_charges_e": ["Hf +2.27"], "one_electron_levels_in_the_gap_eV": {"HSE06": ["2.68: up, empty, 57% on S, 39% on Pt", "0.00: down, filled, 79% on S, 19% on Pt", "0.41: down, empty, 77% on S, 20% on Pt"], "r²SCAN+rVV10 with spin–orbit coupling": ["0.02: filled", "0.15: empty", "1.93 (×3): empty", "1.99 (×2): empty"]}, "charge_correction_eV": 0.77, "nearest_atoms": ["Hf 0.00 0.00 -0.04", "S 1.85 -1.19 1.34", "S 0.05 -2.23 -1.33", "S 0.02 2.07 1.39", "S -1.85 1.00 -1.42", "S -1.82 -1.18 1.38", "S 1.90 0.99 -1.42", "Pt -1.73 2.96 -0.02", "Pt 1.77 2.94 -0.03", "Pt -3.45 -0.10 0.00", "Pt 3.50 -0.11 -0.03", "Pt -1.71 -3.14 0.03", "Pt 1.80 -3.18 0.01"]}, {"charge": 0, "method": "HSE06", "net_spin_μB": 0, "structure": "One Hf lies 0.06 Å sideways from a site of Pt, with 6 S at 2.54 (×2), 2.55 (×2) and 2.57 (×2) Å and 6 Pt at 3.46, 3.50 (×2), 3.55 (×2) and 3.59 Å.", "Bader_charges_e": ["Hf +2.32"], "one_electron_levels_in_the_gap_eV": {"HSE06": ["0.15 (×2): filled, 78% on S, 19% on Pt"], "r²SCAN+rVV10 with spin–orbit coupling": ["0.11 (×2): filled", "0.26 (×2): filled"]}, "nearest_atoms": ["Hf 0.00 0.00 -0.01", "S 1.91 -1.08 1.34", "S 1.92 1.07 -1.35", "S -1.82 1.08 -1.39", "S -1.82 -1.09 1.38", "S 0.06 2.15 1.36", "S 0.06 -2.16 -1.36", "Pt -3.46 -0.01 0.00", "Pt -1.70 3.05 -0.01", "Pt -1.70 -3.06 0.00", "Pt 3.59 -0.01 0.00", "Pt 1.82 -3.06 0.00", "Pt 1.82 3.05 0.00"]}, {"charge": -1, "method": "HSE06", "net_spin_μB": 1, "structure": "One Hf lies 0.07 Å along the normal and 0.27 Å sideways from a site of Pt, with 6 S at 2.43, 2.51, 2.53, 2.59, 2.61 and 2.69 Å and 4 Pt at 3.24, 3.31, 3.52 and 3.57 Å.", "largest_moments_μB": ["Pt 0.39", "S 0.25", "S 0.17"], "Bader_charges_e": ["Hf +2.28"], "one_electron_levels_in_the_gap_eV": {"HSE06": ["0.03: up, filled, 81% on S, 18% on Pt", "0.20 (×2): up, filled, 78% on S, 18% on Pt", "1.66: up, filled, 64% on S, 36% on Pt", "0.02: down, filled, 81% on S, 18% on Pt", "0.13: down, filled, 77% on S, 22% on Pt", "0.20: down, filled, 79% on S, 18% on Pt", "0.28: down, filled, 78% on S, 17% on Pt"], "r²SCAN+rVV10 with spin–orbit coupling": ["0.06: filled", "0.16 (×2): filled", "0.30 (×2): filled", "1.68: filled"]}, "charge_correction_eV": 0.82, "nearest_atoms": ["Hf 0.00 0.00 0.11", "S 2.01 1.20 -1.21", "S -1.74 -0.75 1.63", "S 0.23 -2.00 -1.40", "S 0.23 2.29 1.34", "S 2.06 -0.94 1.35", "S -1.67 1.25 -1.34", "Pt -1.52 -2.86 -0.02", "Pt -3.31 0.18 0.06", "Pt 3.74 0.15 0.04", "Pt 1.98 -2.90 -0.02", "Pt 1.98 3.21 0.04", "Pt -1.54 3.22 0.02"], "next_states_found": [{"higher_by_eV": {"HSE06": 0.05}, "net_spin_μB": 1, "structure": "One Hf lies 0.24 Å sideways from a site of Pt, with 6 S at 2.48 (×2), 2.56 (×2) and 2.64 (×2) Å and 5 Pt at 3.28, 3.44 (×2) and 3.65 (×2) Å."}]}], "run_times": ["r²SCAN+rVV10 single point in our DFT code (36 atoms): 13 s on 4 vCPUs (AMD EPYC).", "r²SCAN+rVV10 rough relaxations of the search, up to eight in turn, in our DFT code, 14 runs (36 atoms): 27 to 1,145 s each on 4 vCPUs (AMD EPYC 9755).", "relaxations with a learned potential, and not DFT (36 atoms): 6 s on one shared H100.", "r²SCAN+rVV10 single point in our DFT code, 6 runs (75 atoms): 23 to 88 s each on 16 vCPUs (AMD EPYC, AMD EPYC 9755, Intel Xeon 6975P-C).", "r²SCAN+rVV10 relaxation in our DFT code, 8 runs (75 atoms): 69 to 565 s each on 16 vCPUs (AMD EPYC 9755, Intel Xeon 6975P-C, Intel Xeon Platinum 8259CL).", "HSE06 single point in our DFT code (75 atoms): 12 s on one H200.", "HSE06 relaxation in our DFT code, 11 runs (75 atoms): 10 to 22 s each on one H100.", "HSE06 search for a lower electronic state in our DFT code, 4 runs (75 atoms): 22 to 30 s each on one H100.", "r²SCAN+rVV10 search for a lower electronic state in our DFT code, 4 runs (75 atoms): 192 to 229 s each on 16 vCPUs (AMD EPYC 9755).", "screened hybrid single point in our DFT code (75 atoms): 20 s on one H200.", "screened hybrid single point with a search for a lower electronic state in our DFT code, 4 runs (75 atoms): 30 to 68 s each on one H100.", "rev-vdW-DF2 single point in our DFT code (75 atoms): 12 s on 16 vCPUs (AMD EPYC).", "rev-vdW-DF2 relaxation with a search for a lower electronic state in our DFT code, 4 runs (75 atoms): 66 to 202 s each on 16 vCPUs (AMD EPYC 9755, Intel Xeon 6975P-C).", "r²SCAN+rVV10 spin–orbit single point in our DFT code (75 atoms): 12 s on one H200.", "r²SCAN+rVV10 spin–orbit single point with a search for a lower electronic state in our DFT code, 4 runs (75 atoms): 15 to 25 s each on one H100.", "r²SCAN+rVV10 single point in our DFT code (192 atoms): 13 s on one H200.", "r²SCAN+rVV10 relaxation in our DFT code, 4 runs (192 atoms): 16 to 38 s each on one H100."]}